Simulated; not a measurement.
{"formula": "La2Fe5Si4", "space_group": "Fmmm", "property": "orbital make-up of the electronic states", "method": {"name": "r²SCAN, with Löwdin's projections of the states", "program": "our DFT code", "known_error": "In our tests on 61 crystals, our DFT code and VASP agreed within 0.05 eV on a centre and 1 point on a share nine times in ten, but another choice of orbitals often changes a share by 10 to 60% of itself, and typically moves a centre by 0.1 eV, or by 0.3 for an early metal's d and 0.7 for a metal's p."}, "notes": ["Our DFT code projects the states on free atoms' orbitals, made orthogonal by Löwdin's method, and our own script averages over energy, so counts and shares are approximate.", "A shell's centre is the mean energy of the middle 80% of its filled states, over all its element's atoms, and its marks are the means around their 10% and 90% points. Its count includes its share of the bonds, so a formally empty shell has one too.", "Energies are from the Fermi level, and states are counted down to −12 eV, or −17 for La 5d and Si 3p. A shell may have gaps between its marks, so its centre is a mean and needn't be a level. Weight in a distant band can pull a mark far out, and the centre too.", "Densities of states are of both spins, and are converged to about 5%, except beside narrow peaks and in dips. Those at the Fermi level are averaged over about 0.1 eV, so beside a steep edge they take in its tail.", "The rest of the states lies in shells that aren't named, such as most elements' outer s, or in no orbital, as between the atoms. Most metals' empty p shells aren't projected on, so their neighbours' counts and shares take in part of that weight.", "The d shell of La is wide enough to take in part of the neighbours' states, so its weight in the filled states and at the Fermi level can be too high.", "The f shell of La is empty in the free atom, so its count is mixed in from other states, and its weight in the filled states and at the Fermi level depends much on the projection.", "The remaining notes are on the crystal's structure and ground state.", "r²SCAN puts the magnetic metals Cr, Fe and Co too low in energy beside many of their compounds, so one that has been made can seem unstable, most of all where that element is among its competing phases.", "r²SCAN can give a metal moments that are too large, or that the real one lacks, and can choose the wrong order."], "values": {"filled_shells": {"La 5d": {"electrons_per_atom": 2.4, "centre_eV": -2.51, "lower_mark_eV": -7.5, "upper_mark_eV": -0.5}, "La 4f": {"electrons_per_atom": 0.2, "centre_eV": -1.93, "lower_mark_eV": -5.1, "upper_mark_eV": -0.4}, "Fe 3d": {"electrons_per_atom": 6.8, "centre_eV": -2.59, "lower_mark_eV": -4.3, "upper_mark_eV": -0.7}, "Si 3p": {"electrons_per_atom": 3.1, "centre_eV": -3.31, "lower_mark_eV": -6.2, "upper_mark_eV": -0.9}}, "states_at_the_fermi_level_per_eV_per_atom": 0.29, "mean_states_per_eV_per_atom_in_ranges_from_the_fermi_level": {"−1.5 to 0 eV": 0.85, "−0.3 to 0 eV": 0.45, "0 to 0.3 eV": 0.35, "0 to 1.5 eV": 0.72}, "shares_at_the_fermi_level_percent": {"Fe 3d": 48, "La 5d": 25, "Si 3p": 15, "La 4f": 2, "the rest": 11}, "states_at_the_fermi_level_per_eV_per_atom_of_its_element": {"La 5d": 0.41, "La 4f": 0.03, "Fe 3d": 0.31, "Si 3p": 0.12}}, "structure": {"cell": {"a": 5.598, "b": 9.743, "c": 13.489}, "sites": [["La", "8i", 0, 0, 0.3632], ["Fe", "4a", 0, 0, 0], ["Fe", "8e", 0.25, 0.25, 0], ["Fe", "8f", 0.25, 0.25, 0.25], ["Si", "16m", 0, 0.1504, 0.1325]], "relaxed_in": "r²SCAN", "starting_structure": "a guess, made by putting other elements into a known structure and scaling its cell"}, "ground_state": {"method": "r²SCAN", "program": "our DFT code", "energy_above_hull_meV_per_atom": 127, "magnetic_order": "ferrimagnetic"}, "notes_on_the_results": {"notes": ["Within 1.5 eV of the Fermi level the density of states, per eV and atom and averaged over about 0.1 eV, is highest (1.24) at −1.20 eV. Within 1.5 eV of the Fermi level it is lowest (0.27) at +0.05 eV."]}, "run_times": {"this_property": ["Our DFT code, r²SCAN single point with density of states (11 atoms, 8×8×8 k-mesh, 15×15×15 k-mesh for the density of states, spin-polarised): 1.7 min on 16 vCPUs (AMD EPYC)."]}}